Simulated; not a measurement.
{"formula": "Nb2InC", "space_group": "R-3m", "property": "relaxed structure and formation energy", "method": {"name": "r²SCAN", "program": "dft", "known_error": "On alloys and other crystals with few anions or none in our tests, it missed measured formation enthalpies by 0.05 eV per atom and volumes by 1.5% on average. Its competing phases and elements may have used any of our builds. Put on one zero, their energies agreed within 0.13 meV per atom in nine of ten, but about one magnetic run in fifty ended in another state."}, "notes": ["A learned potential took the relaxation's first steps, and DFT finished it. No distortion of lower symmetry was looked for, except any that an order of spins or orbitals brings, so the crystal may be unstable against one.", "The hull is built from a list of measured and predicted phases of these elements, in the same method. Most of those were relaxed by a learned potential and then loosely by DFT, which in a few left the potential's cell as it was.", "In our tests the cohesive energies of 22 transition metals missed by 0.4 eV per atom on average, and a compound carries its elements' errors in proportion.", "The states at the Fermi level are averaged over about 0.1 eV."], "structure": {"cell": {"a": 3.189, "c": 21.741}, "sites": [["Nb", "6c", 0, 0, 0.2208], ["In", "3a", 0, 0, 0], ["C", "3b", 0, 0, 0.5]], "relaxed_in": "r²SCAN", "before_relaxation": {"source": "a calculated one from the Alexandria database", "space_group": "R-3m", "cell": {"a": 3.208, "c": 21.879}, "sites": [["Nb", "6c", 0, 0, 0.2207], ["In", "3a", 0, 0, 0], ["C", "3b", 0, 0, 0.5]]}}, "values": {"formation_energy_eV_per_atom": -0.469, "energy_above_hull_meV_per_atom": 56, "cohesive_energy_eV_per_atom": 6.19, "band_gap_eV": 0.0, "states_at_fermi_level_per_eV_per_atom": 0.45, "unenhanced_sommerfeld_coefficient_mJ_per_K2_per_mol_of_atoms": 1.06, "density_g_per_cm3": 8.14, "volume_Å3_per_atom": 15.95, "magnetic_order": "none", "dimensions_of_bonding": 3, "is_polar": false, "nearest_neighbours_Å": {"Nb–C": 2.18, "Nb–In": 3.06}, "neighbours": {"Nb": "3 C at 2.18 Å, 9 Nb (3 at 2.99 and 6 at 3.19 Å) and 3 In at 3.06 Å", "In": "6 Nb at 3.06 Å and 6 In at 3.19 Å [cuboctahedron]", "C": "6 Nb at 2.18 Å [CNb₆ octahedron, angles 86 to 94°]"}, "lowest_mixture_of_other_formulas": [{"formula": "Nb3InC2", "space_group": "P6_3/mmc", "share_of_atoms": 0.429, "formation_energy_eV_per_atom": -0.591, "structure_is_by_analogy": true}, {"formula": "Nb2C", "space_group": "Pnma", "share_of_atoms": 0.321, "formation_energy_eV_per_atom": -0.591, "structure_is_from": "the Materials Project"}, {"formula": "Nb2In5", "space_group": "P4/mbm", "share_of_atoms": 0.25, "formation_energy_eV_per_atom": -0.135, "structure_is_by_analogy": true}], "energy_above_that_mixture_meV_per_atom": 8}, "measured": ["Measured on Nb2InC (P63/mmc): Sommerfeld coefficient 3.15 mJ/(K²·mol of atoms) (polycrystal, low-temperature heat capacity).", "Measured on Nb2InC (P63/mmc): band gap 0 eV (a metal, no gap).", "Measured on Nb2InC (P63/mmc): density 8.3 g/cm³ (theoretical density from lattice parameters).", "Measured on Nb2InC (P63/mmc): density 8.29 g/cm³ (X-ray diffraction).", "Measured on Nb2InC (P63/mmc): density 8.3 g/cm³."], "notes_on_the_results": {"notes": ["Through its 3 C, Nb shares edges with 3 Nb, and corners with 9 Nb (Nb–C–Nb 94 to 180°). That count leaves out In.", "The formation energy is relative to bcc Nb, tetragonal In and graphite.", "The crystal lies 56 meV per atom above another structure of this formula, one from the Materials Project in space group P6_3/mmc. That structure has a formation energy of −0.525 eV per atom and 15.8 Å³ per atom, and is listed with 8 atoms in its primitive cell. On its own mesh of k-points, that structure's gap is zero in r²SCAN. The Materials Project or the COD lists a sample in that space group.", "No lower state came from starting with parallel spins."]}, "run_times": {"relaxation_and_ground_state": ["The learned potential PET-MAD, first guess at the structure, which DFT may not use (4 atoms): 11 s on 4 vCPUs (AMD EPYC).", "r²SCAN single point, 4 runs (4 atoms): from 6 s (578 k-points, light settings) to 9 s (578 k-points, spin-polarised, light settings) on 4 vCPUs (Intel Xeon), summing to 30 s.", "r²SCAN relaxation (4 atoms, 722 k-points, 4 steps): 11 s on 4 vCPUs (Intel Xeon).", "r²SCAN relaxation (4 atoms, 3,888 k-points, 5 steps): 14 s on 16 vCPUs (Intel Xeon).", "r²SCAN single point with band energies (4 atoms, 784 k-points, bands at 324 k-points): 16 s on 4 vCPUs (Intel Xeon).", "Together these used 8.3 vCPU-minutes."]}}